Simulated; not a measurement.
{"formula": "Mg2In4Bi3", "space_group": "P-1", "property": "plasma frequency and Fermi velocity", "method": {"name": "r²SCAN+rVV10", "program": "The DFT code and BoltzTraP2 26.3.1", "known_error": "In our tests on 28 metals, its plasma frequencies missed the measured ones by 13% in the median and were mostly too high, most of all in the magnets Fe and FeSn, at 1.7 and 2.6 times the measured."}, "notes": ["BoltzTraP2 interpolated the bands from 9882 irreducible k-points. The sums over the Fermi surface are at 300 K, without spin–orbit coupling. The plasma frequency is Drude's, unscreened. All electrons are taken to have one mean free path λ, which isn't calculated. Correlations that make electrons heavier are left out."], "caution": "The crystal's structure or ground state is in some doubt; see the notes after the results.", "structure": {"cell": {"a": 4.813, "b": 6.623, "c": 8.36, "alpha": 76.38, "beta": 91.05, "gamma": 75.57}, "sites": [["Mg", "2i", 0.2163, 0.8341, 0.707], ["In", "2i", 0.1724, 0.4618, 0.3448], ["In", "2i", 0.3421, 0.3599, 0.9324], ["Bi", "1a", 0, 0, 0], ["Bi", "2i", 0.3912, 0.8615, 0.3572]], "relaxed_in": "r²SCAN+rVV10", "starting_structure": "a calculated one from the Alexandria database"}, "values": {"plasma_frequency_eV": 4.72, "rms_fermi_velocity_1e5_m_per_s": 7.77, "resistivity_times_mean_free_path_1e-16_ohm_m2": 18.5, "lowest_plasma_frequency_eV": 4.04, "highest_plasma_frequency_eV": 5.74, "resistivity_times_mean_free_path_along_best_axis_1e-16_ohm_m2": 13.6, "resistivity_times_mean_free_path_along_worst_axis_1e-16_ohm_m2": 23.9}, "ground_state": {"method": "r²SCAN+rVV10", "program": "dft", "energy_above_hull_meV_per_atom": 102, "magnetic_order": "none"}, "notes_on_the_results": {"notes": ["The plasma frequency is 5.74 eV along [101], 4.19 at 27° from the normal to the ac plane and 4.04 at 31° from the normal to the bc plane, with a root mean square of 4.72. On their own k-mesh, these sums have 0.39 states per eV and atom at the Fermi level.", "The resistivity times λ is 13.6 × 10⁻¹⁶ Ω m² at 4° from [101], 21.2 at 12° from [11−1] and 23.9 at 11° from [1−10], with a harmonic mean of 18.5.", "The remaining notes are on the crystal's structure and ground state.", "The crystal's relaxation moved far from the starting structure."]}, "run_times": {"this_property": ["r²SCAN+rVV10 single point with band energies, 13 runs (9 atoms, 192 k-points): from 14 s (bands at 169 k-points) to 89 s (bands at 2,471 k-points) on 16 vCPUs (Intel Xeon), summing to 11 min.", "BoltzTraP2, band interpolation and Boltzmann transport, 3 runs (9 atoms, 5 bands): from 8 s (169 irreducible k-points) to 12 s (1,236 irreducible k-points) on 4 vCPUs (AMD EPYC), summing to 30 s.", "BoltzTraP2, band interpolation and Boltzmann transport, 2 runs (9 atoms, 5 bands): 24 s (3,592 irreducible k-points) and 3.9 min (9,882 irreducible k-points) on 32 vCPUs.", "Together these used 5.4 vCPU-hours."]}}